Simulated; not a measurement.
{"formula": "Pu3Br7Cl", "space_group": "P3m1", "property": "relaxed structure and formation energy", "method": {"name": "r²SCAN+rVV10", "program": "dft", "known_error": "On compounds of Pa to Cm in our tests, with or without rVV10, it missed over 50 measured formation enthalpies by 0.07 to 0.08 eV per atom and 147 volumes by 2.2% on average."}, "notes": ["A learned potential took the relaxation's first steps, and DFT finished it. No distortion of lower symmetry was looked for, except any that an order of spins or orbitals brings, so the crystal may be unstable against one.", "The values with spin–orbit coupling rest on a further run, with no atom moved and the spins started along c. All the others leave it out. With Pa to Cm we haven't tested the coupling's effect on the formation energy against measurement, and it can differ much between functionals and between programs.", "The hull is built from a list of measured and predicted phases of these elements, in the same method. Most of those were relaxed by a learned potential and then loosely by DFT, which in a few left the potential's cell as it was.", "In our tests the cohesive energies of Th to Cm missed by up to 1 eV per atom.", "The density takes Pu's mass number as 244.", "The states at the Fermi level are averaged over about 0.1 eV.", "A label such as Br1 counts that element's sites, in the structure's order.", "The formation energy is relative to distorted δ-Pu (not its usual form, antiferromagnetic in r²SCAN+rVV10, unlike the real metal), solid Br₂ and Cl₂ molecules.", "Our list of phases has no other structure of this formula, so none was compared.", "A partly filled 5f shell has several states in r²SCAN, and a calculation can end in one that is up to 0.1 eV per atom above the lowest, with another gap and another ranking of the magnetic orders. In our tests, r²SCAN's volumes for metals with moments on plutonium ran from 6% too small to 10% too large. In our tests, r²SCAN put plutonium's dihalides, Pu₂Cl₅ and Pu₂Br₅ 50 to 150 meV per atom below mixtures of the metal and the trihalide. That is doubtful, since a study of the phase diagram of Pu and PuCl₃ found no lower chloride (Los Alamos report LADC-5728).", "The moments on plutonium are the spins alone, without the orbital moment, which opposes the spin and is usually as large or larger. The real moments on plutonium, and their order, may be quite different, and in many such metals they vanish. With five 5f electrons plutonium's real moment is about 1 μB at most, and with six it is zero, so a larger spin here doesn't mean a larger real moment.", "Plutonium has no stable isotope, so this crystal is radioactive.", "Without a U, r²SCAN+rVV10 can turn an insulating oxide or halide with moments into a metal.", "r²SCAN+rVV10 can give a metal moments that are too large, or that the real one lacks, and can choose the wrong order."], "caution": "Some of these results are doubtful; see the notes after them.", "structure": {"cell": {"a": 8.574, "c": 6.144}, "sites": [["Pu", "3d", 0.1681, 0.8319, 0], ["Br", "1a", 0, 0, 0.2626], ["Br", "3d", 0.4934, 0.5066, 0.2597], ["Br", "3d", 0.8372, 0.1628, 0.7511], ["Cl", "1b", "1/3", "2/3", 0.7692]], "relaxed_in": "r²SCAN+rVV10", "before_relaxation": {"source": "a calculated one from the Alexandria database", "space_group": "P3m1", "cell": {"a": 8.592, "c": 6.797}, "sites": [["Pu", "3d", 0.168, 0.832, 0], ["Br", "1a", 0, 0, 0.2403], ["Br", "3d", 0.4924, 0.5076, 0.2337], ["Br", "3d", 0.841, 0.159, 0.7705], ["Cl", "1b", "1/3", "2/3", 0.7916]]}}, "values": {"formation_energy_eV_per_atom": -1.941, "energy_above_hull_meV_per_atom": 67, "cohesive_energy_eV_per_atom": 4.01, "band_gap_eV": 0.0, "states_at_fermi_level_per_eV_per_atom": 0.77, "unenhanced_sommerfeld_coefficient_mJ_per_K2_per_mol_of_atoms": 1.81, "density_g_per_cm3": 5.63, "volume_Å3_per_atom": 35.56, "magnetic_order": "ferromagnetic", "kind_of_order_is_decided_in_this_method": false, "net_moment_μB_per_formula_unit": 16.0, "formation_energy_with_spin_orbit_eV_per_atom": -1.893, "band_gap_with_spin_orbit_eV": 0.0, "states_at_fermi_level_with_spin_orbit_per_eV_per_atom": 0.72, "dimensions_of_bonding": 2, "is_polar": true, "nearest_neighbours_Å": {"Pu–Cl": 2.83, "Pu–Br": 2.9}, "neighbours": {"Pu": "1 Cl at 2.83 Å and 5 Br (4 at 2.90 and 1 at 2.97 Å) [PuClBr₅ octahedron, angles 84 to 97°]", "Br1": "3 Pu at 2.97 Å", "Br2": "2 Pu at 2.90 Å (94° apart)", "Br3": "2 Pu at 2.90 Å (97° apart)", "Cl": "3 Pu at 2.83 Å"}, "lowest_mixture_of_other_formulas": [{"formula": "Pu2Br5", "space_group": "P2_1/m", "share_of_atoms": 0.509, "formation_energy_eV_per_atom": -1.935, "structure_is_by_analogy": true}, {"formula": "PuBr3", "space_group": "C2/m", "share_of_atoms": 0.364, "formation_energy_eV_per_atom": -1.936, "structure_is_from": "the Materials Project"}, {"formula": "Pu2Cl5", "space_group": "C2/c", "share_of_atoms": 0.127, "formation_energy_eV_per_atom": -2.505, "structure_is_from": "OQMD"}], "energy_above_that_mixture_meV_per_atom": 67}, "notes_on_the_results": {"notes": ["Through its 5 Br and 1 Cl, Pu shares edges with 4 Pu.", "The strongest bonds, judged by their lengths, form layers, and the shortest contact between those is Br–Br at 3.85 Å.", "The magnetic order is undecided, since an order that lay near or below parallel spins in rougher runs has no final run on this structure.", "A distortion to a lower symmetry strains the crystal by up to 0.5% and shifts atoms by up to 0.03 Å, which is averaged out in the structure that is given.", "Its Fermi level lies about 0.1 eV above a gap of about 0.4 eV, with 1 electron between them for every 11 atoms. DFT can miss strong correlation in the 5f bands of plutonium, so the real states at the Fermi level may be quite different."]}, "run_times": {"relaxation_and_ground_state": ["The learned potential PET-OMat, first guess at the structure, which DFT may not use (11 atoms): 8 s on 4 vCPUs (AMD EPYC).", "r²SCAN+rVV10 single point, 5 runs (11 atoms, spin-polarised): from 1.8 min (60 k-points, light settings) to 5.2 min (36 k-points) on 4 vCPUs (Intel Xeon), summing to 16 min.", "r²SCAN+rVV10 single point, 15 runs (spin-polarised): from 76 s to 15 min (both of those: 22 atoms, 36 k-points, light settings) on 16 vCPUs, summing to 62 min.", "r²SCAN+rVV10 relaxation, 5 runs (spin-polarised): from 2.7 min (11 atoms, 150 k-points, 2 steps) to 20 min (22 atoms, 60 k-points, 8 steps) on 16 vCPUs (Intel Xeon), summing to 44 min.", "r²SCAN+rVV10 relaxation, 5 runs (22 atoms, spin-polarised): from 52 min (144 k-points, 4 steps) to 1.7 h (60 k-points, 11 steps) on 32 vCPUs, summing to 6.8 h.", "r²SCAN+rVV10 relaxation, with its SCF unconverged, 5 runs (22 atoms, spin-polarised): from 15 min (60 k-points) to 34 min (144 k-points) on 16 vCPUs (Intel Xeon), summing to 2.3 h.", "r²SCAN+rVV10 single point with band energies, 2 runs (11 atoms, 243 k-points, spin-polarised): 9.6 min (bands at 25 k-points) and 11 min (bands at 164 k-points) on 16 vCPUs (Intel Xeon).", "r²SCAN+rVV10 single point with density of states (11 atoms, 48 k-points, 384-point k-mesh for the density of states, spin-polarised): 3.6 min on 16 vCPUs (Intel Xeon).", "r²SCAN+rVV10+SOC single point with density of states (11 atoms, 48 k-points, 384-point k-mesh for the density of states): 18 min on 16 vCPUs (Intel Xeon).", "Together these used 294 vCPU-hours."]}}